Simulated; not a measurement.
{"series": "XPS lines: Interstitial H, in a stack of orthorhombic Hf₀.₅Zr₀.₅O₂ between TiN(111) electrodes, by its depth", "what_changes": "its depth. The atom with the hole differs too, as each member says", "about": "These values are gathered from the members' own records, and the series may have further members that aren't given here. A pair of members is compared in the methods that have both. The methods disagree on it if two put it in opposite orders, each by more than any stated margin, and it's otherwise too close to tell if one is within that margin. Signs are counted likewise. A percentage is null where the mean size is within the margin. Agreement between methods doesn't show that they're right.", "quantities": [{"quantity": "the change that the defect makes in an atom's O 1s binding energy, in eV", "methods_and_checks": ["XPS binding energies by ΔSCF in VASP 6.6.1, with plane waves to 420 eV and PAW potentials, in the meta-GGA r²SCAN, the meta-GGA LAK and the GGA PBEsol, each self-consistent. A binding energy is the total energy with one core electron taken from one atom, less the ground state's, with the atoms held. The valence electrons relax about the hole. The hole is spherical and has no spin, and the other core electrons are frozen, so there are no multiplets, spin–orbit splittings, satellites or widths. The structures were relaxed beforehand in our DFT code's r²SCAN. The runs have the one k-point (¼, ¼, 0), 0.2 eV of Gaussian smearing and no spin. The electron goes to the Fermi level, so the cell stays neutral. The hole's periodic images are removed by this study's own model of a Gaussian charge between grounded plates, with the oxide's calculated optical permittivity. The metal's electrons screen the hole, partly on its own atom, whose gain is counted in the bands within about 1 eV of the Fermi level. Holes are made only in the metal and within about 5.5 Å of it, since in so small a cell a further one and its images can pull the oxide's conduction band down to the Fermi level. The defect has the lowest form that a search found near its site, from starts that were built by rule or proposed by learned potentials. It's named as it was built, and its bonds show what it became. Only a few of the added and near atoms have a hole. Most near ones were picked for a bond to an added atom or for the largest change of their potential in our DFT code, so they aren't typical. The Fermi level sets its charge. Its own images are removed by that model too, with the static permittivity and a charge that is fitted to the far atoms' levels. Each binding energy is calculated as a difference from the same line in a gas, and put on an absolute scale by the measured O 1s at 539.9 eV in H₂O (as given in Huang, J. Chem. Theory Comput., 20, 7990, 2024). A shift uses no measured value. Against measurements, this study's HSE06 values (r²SCAN's at metals) were off on average by 0.32 eV (28.4%) in 55 shifts of atoms at interfaces or defects (with the right sign in 50 of the 51 of 0.3 eV or more), 0.33 eV (12.1%) in 16 shifts between layers (with the right sign in 16 of the 16 of 0.3 eV or more) and 0.42 eV (42% of a typical shift of 1 eV) in 38 lines counted from another element's or from a metal's Fermi level. Our marks are 25% with nine right signs in ten for each of the first two groups, and 0.5 eV for the third. By those, the first misses. Without GeO₂'s values, whose miss led us to change Ge's PAW file, the first group was 0.29 eV (26.6%) off, and the first misses. 49 more measured values have no calculated one. A measured peak's assignment to a bonding is itself often inferred, and some were measured on another shell, as Ga's and Ge's 3d. Of the shifts in the first two groups, O's 12 were 0.50 eV (32.1%) off. As a test of the frozen core, HSE06's shifts between gas molecules were set against all-electron ΔSCF in PySCF: O 1s was, on average over 15 shifts, 0.02 eV (1%) off. Each value is one atom's, in one small model, and atoms of one bonding differ by a few tenths of an eV in a glass. The core is frozen but for the hole."], "members": [{"member": "interstitial H, 1.8 Å into the orthorhombic Hf₀.₅Zr₀.₅O₂ from the electrode's outer plane at interface 1: O149, 3.0 Å from the defect's centre, with bonds to two Zr and one Ti", "r²SCAN": -0.56, "LAK": -0.58, "PBEsol": -0.52}, {"member": "interstitial H, 1.8 Å into the orthorhombic Hf₀.₅Zr₀.₅O₂ from the electrode's outer plane at interface 2: O355, 2.6 Å from the defect's centre, with bonds to three Ti and two Hf", "r²SCAN": -0.15, "LAK": -0.15, "PBEsol": -0.18}], "agreement": {"margin": 0.1, "all methods": {"on_each_member's_sign": {"agree": 2, "disagree": 0}, "on_each_pair's_order": {"agree": 1, "disagree": 0}}, "LAK against r²SCAN": {"on_each_member's_sign": {"agree": 2, "disagree": 0}, "on_each_pair's_order": {"agree": 1, "disagree": 0}, "mean_difference": -0.01, "mean_absolute_difference_as_percent_of_the_mean_size": 2.8, "mean_absolute_difference_in_changes_between_members_as_percent_of_their_mean_size": 4.9}, "PBEsol against r²SCAN": {"on_each_member's_sign": {"agree": 2, "disagree": 0}, "on_each_pair's_order": {"agree": 1, "disagree": 0}, "mean_difference": 0.005, "mean_absolute_difference_as_percent_of_the_mean_size": 9.9, "mean_absolute_difference_in_changes_between_members_as_percent_of_their_mean_size": 17.1}}}, {"quantity": "the change that the defect makes in an atom's Ti 2p binding energy, in eV", "methods_and_checks": ["XPS binding energies by ΔSCF in VASP 6.6.1, with plane waves to 420 eV and PAW potentials, in the meta-GGA r²SCAN, the meta-GGA LAK and the GGA PBEsol, each self-consistent. A binding energy is the total energy with one core electron taken from one atom, less the ground state's, with the atoms held. The valence electrons relax about the hole. The hole is spherical and has no spin, and the other core electrons are frozen, so there are no multiplets, spin–orbit splittings, satellites or widths. The structures were relaxed beforehand in our DFT code's r²SCAN. The runs have the one k-point (¼, ¼, 0), 0.2 eV of Gaussian smearing and no spin. The electron goes to the Fermi level, so the cell stays neutral. The hole's periodic images are removed by this study's own model of a Gaussian charge between grounded plates, with the oxide's calculated optical permittivity. The metal's electrons screen the hole, partly on its own atom, whose gain is counted in the bands within about 1 eV of the Fermi level. Holes are made only in the metal and within about 5.5 Å of it, since in so small a cell a further one and its images can pull the oxide's conduction band down to the Fermi level. The defect has the lowest form that a search found near its site, from starts that were built by rule or proposed by learned potentials. It's named as it was built, and its bonds show what it became. Only a few of the added and near atoms have a hole. Most near ones were picked for a bond to an added atom or for the largest change of their potential in our DFT code, so they aren't typical. The Fermi level sets its charge. Its own images are removed by that model too, with the static permittivity and a charge that is fitted to the far atoms' levels. Each binding energy is calculated as a difference from the same line in a gas, and put on an absolute scale by the measured Ti 2p₃/₂ at 465.4 eV in TiCl₄ (as given in Kahk, Faraday Discuss., 236, 364, 2022). A shift uses no measured value. Against measurements, this study's HSE06 values (r²SCAN's at metals) were off on average by 0.32 eV (28.4%) in 55 shifts of atoms at interfaces or defects (with the right sign in 50 of the 51 of 0.3 eV or more), 0.33 eV (12.1%) in 16 shifts between layers (with the right sign in 16 of the 16 of 0.3 eV or more) and 0.42 eV (42% of a typical shift of 1 eV) in 38 lines counted from another element's or from a metal's Fermi level. Our marks are 25% with nine right signs in ten for each of the first two groups, and 0.5 eV for the third. By those, the first misses. Without GeO₂'s values, whose miss led us to change Ge's PAW file, the first group was 0.29 eV (26.6%) off, and the first misses. 49 more measured values have no calculated one. A measured peak's assignment to a bonding is itself often inferred, and some were measured on another shell, as Ga's and Ge's 3d. As a test of the frozen core, HSE06's shifts between gas molecules were set against all-electron ΔSCF in PySCF: Ti 2p was, in one shift, 0.29 eV (7%) too large. Each value is one atom's, in one small model, and atoms of one bonding differ by a few tenths of an eV in a glass. The core is frozen but for the hole."], "members": [{"member": "interstitial H, 1.8 Å into the orthorhombic Hf₀.₅Zr₀.₅O₂ from the electrode's outer plane at interface 1: Ti139, bonded to the added H, with bonds to three N and one H", "r²SCAN": 0.18, "LAK": 0.2, "PBEsol": 0.14}, {"member": "interstitial H, 1.8 Å into the orthorhombic Hf₀.₅Zr₀.₅O₂ from the electrode's outer plane at interface 2: Ti17, bonded to the added H, with bonds to three N, one H and one O", "r²SCAN": 0.16, "LAK": 0.18, "PBEsol": 0.12}], "agreement": {"margin": 0.1, "all methods": {"on_each_member's_sign": {"agree": 2, "disagree": 0}, "on_each_pair's_order": {"agree": 0, "disagree": 0, "too_close_to_tell": 1}}, "LAK against r²SCAN": {"on_each_member's_sign": {"agree": 2, "disagree": 0}, "on_each_pair's_order": {"agree": 0, "disagree": 0, "too_close_to_tell": 1}, "mean_difference": 0.02, "mean_absolute_difference_as_percent_of_the_mean_size": 11.8, "mean_absolute_difference_in_changes_between_members_as_percent_of_their_mean_size": null}, "PBEsol against r²SCAN": {"on_each_member's_sign": {"agree": 2, "disagree": 0}, "on_each_pair's_order": {"agree": 0, "disagree": 0, "too_close_to_tell": 1}, "mean_difference": -0.04, "mean_absolute_difference_as_percent_of_the_mean_size": 23.5, "mean_absolute_difference_in_changes_between_members_as_percent_of_their_mean_size": null}}}]}